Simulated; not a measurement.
{"formula": "Y5Se", "space_group": "Cm", "property": "relaxed structure and formation energy", "method": {"name": "r²SCAN", "program": "dft", "known_error": "On alloys and other crystals with few anions or none in our tests, it missed measured formation enthalpies by 0.05 eV per atom and volumes by 1.5% on average. Its competing phases and elements may have used any of our builds. Put on one zero, their energies agreed within 0.13 meV per atom in nine of ten, but about one magnetic run in fifty ended in another state."}, "notes": ["A learned potential took the relaxation's first steps, and DFT finished it. No distortion of lower symmetry was looked for, except any that an order of spins or orbitals brings, so the crystal may be unstable against one.", "The hull is built from a list of measured and predicted phases of these elements, in the same method. Most of those were relaxed by a learned potential and then loosely by DFT, which in a few left the potential's cell as it was.", "In our tests the cohesive energies of 22 transition metals missed by 0.4 eV per atom on average, and a compound carries its elements' errors in proportion.", "The states at the Fermi level are averaged over about 0.1 eV.", "A label such as Y1 counts that element's sites, in the structure's order.", "The formation energy is relative to hcp Y (ferromagnetic in r²SCAN, unlike the real metal; the moments lower that metal by about 40 meV per Y atom) and trigonal Se.", "Our list of phases has no other structure of this formula, so none was compared.", "r²SCAN can give a metal moments that are too large, or that the real one lacks, and can choose the wrong order."], "values": {"formation_energy_eV_per_atom": -0.552, "energy_above_hull_meV_per_atom": 121, "cohesive_energy_eV_per_atom": 4.41, "band_gap_eV": 0.0, "states_at_fermi_level_per_eV_per_atom": 0.64, "unenhanced_sommerfeld_coefficient_mJ_per_K2_per_mol_of_atoms": 1.51, "density_g_per_cm3": 4.73, "volume_Å3_per_atom": 30.64, "magnetic_order": "ferromagnetic", "kind_of_order_is_decided_in_this_method": true, "net_moment_μB_per_formula_unit": 1.48, "dimensions_of_bonding": 3, "is_polar": true, "nearest_neighbours_Å": {"Y–Se": 2.88, "Y–Y": 3.4}, "neighbours": {"Y1": "11 Y at 3.45 to 3.71 Å", "Y2": "3 Se (2 at 2.97 and 1 at 3.61 Å, the nearest two 77° apart) and 8 Y at 3.51 to 3.72 Å", "Y3": "2 Se at 2.97 Å (77° apart) and 10 Y at 3.55 to 3.90 Å", "Y4": "2 Se at 2.88 Å (80° apart) and 9 Y at 3.40 to 3.71 Å", "Y5": "1 Se at 3.28 Å and 12 Y at 3.40 to 3.81 Å", "Se": "8 Y at 2.88 to 3.61 Å"}, "lowest_mixture_of_other_formulas": [{"formula": "Y", "share_of_atoms": 0.583}, {"formula": "Y3Se2", "space_group": "R-3m", "share_of_atoms": 0.417, "formation_energy_eV_per_atom": -1.616, "structure_is_from": "Alexandria"}], "energy_above_that_mixture_meV_per_atom": 121}, "structure": {"cell": {"a": 11.842, "b": 3.705, "c": 8.557, "beta": 101.64}, "sites": [["Y", "2a", 0, 0, 0], ["Y", "2a", 0.0677, 0, 0.419], ["Y", "2a", 0.2976, 0, 0.1814], ["Y", "2a", 0.4021, 0, 0.6597], ["Y", "2a", 0.6931, 0, 0.7902], ["Se", "2a", 0.7669, 0, 0.4411]], "relaxed_in": "r²SCAN", "before_relaxation": {"source": "a calculated one from the Alexandria database", "space_group": "Cm", "cell": {"a": 11.656, "b": 3.696, "c": 8.558, "beta": 101.8}, "sites": [["Y", "2a", 0, 0, 0], ["Y", "2a", 0.0605, 0, 0.4173], ["Y", "2a", 0.3, 0, 0.1797], ["Y", "2a", 0.4004, 0, 0.6614], ["Y", "2a", 0.6919, 0, 0.7961], ["Se", "2a", 0.7647, 0, 0.44]]}}, "notes_on_the_results": {"notes": ["Through its 3 Se, Y2 shares edges with 2 Y, and corners with 17 Y (Y–Se–Y 67 to 141°). Through their 2 Se, Y3 and Y4 each share edges with 2 Y, and corners with 10 Y (Y–Se–Y 67 to 141°). Through its 1 Se, Y5 shares corners with 7 Y (Y–Se–Y 68 to 141°)."]}, "run_times": {"relaxation_and_ground_state": ["The learned potential PET-MAD, first guess at the structure, which DFT may not use (6 atoms): 11 s on 4 vCPUs (Intel Xeon).", "r²SCAN single point, 6 runs (6 atoms): from 19 s (180 k-points, light settings) to 1.7 min (180 k-points, spin-polarised, light settings) on 4 vCPUs (Intel Xeon), summing to 5.2 min.", "r²SCAN single point, 14 runs (spin-polarised): from 23 s (12 atoms, 100 k-points, light settings) to 91 s (12 atoms, 324 k-points) on 16 vCPUs, summing to 11 min.", "r²SCAN relaxation, 2 runs (spin-polarised, 6 steps): 29 s (6 atoms, 225 k-points) and 32 s (12 atoms, 120 k-points) on 16 vCPUs (AMD EPYC).", "r²SCAN single point with band energies (6 atoms, 648 k-points, bands at 353 k-points, spin-polarised): 1.9 min on 16 vCPUs (Intel Xeon).", "Together these used 4.1 vCPU-hours."]}}